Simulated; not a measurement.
{"formula": "BaZrV2O8", "space_group": "P-3m1", "property": "Seebeck coefficient against doping and temperature", "of": {"carriers": "electrons"}, "method": {"name": "Boltzmann equation at a constant relaxation time, on r²SCAN's bands with spin–orbit coupling", "program": "The DFT code and BoltzTraP2 26.3.1", "known_error": "In our only tests with gaps over 1 eV in r²SCAN, on three oxides and TiCoSb, whose gaps reach 2.2 eV, it fell short of all 14 measured coefficients, typically by a third."}, "notes": ["BoltzTraP2 interpolated the bands from 60 k-points that symmetry leaves distinct, and misses further points near the edges by about 1 meV.", "Each mass is that of one parabolic band with as many electrons and the same conductivity or Seebeck coefficient.", "The values without an axis are for grains of all orientations side by side.", "While one sign of carrier conducts, the coefficient depends on how the relaxation time changes with energy, and not on its length. The second set of values has scattering in proportion to the density of states, which in doped crystals missed measurements by more, nearly always falling short, and sometimes had the wrong sign.", "The highest power factor is sought among the dopings of 10¹⁷ to 10²¹ per cm³ that give the coefficient the carriers' own sign, and leave the Fermi level within 0.5 eV of the gap.", "Doping only moves the Fermi level in the static crystal's bands, which is crude at 10²¹ per cm³. Phonon drag and polarons are left out, and whether the crystal can be so doped or so heated isn't calculated.", "The remaining notes are on the crystal's structure and ground state.", "In our tests on thirteen oxides of pentavalent V, the gap in r²SCAN was from 13% narrower than the measured one to 30% wider, and more often wider."], "values": {"net_doping_per_cm3": [1e+18, 1e+19, 1e+20, 1e+21], "seebeck_coefficient_microvolt_per_K": {"300 K": [-582, -386, -205, -72], "600 K": [-690, -493, -298, -126], "900 K": [-745, -547, -350, -164]}, "seebeck_coefficient_with_scattering_by_density_of_states_microvolt_per_K": {"300 K": [-488, -294, -126, -39], "600 K": [-608, -410, -221, -73], "900 K": [-672, -474, -280, -105]}, "seebeck_coefficient_by_axis_microvolt_per_K": {"a": {"300 K": [-586, -390, -210, -77], "600 K": [-697, -499, -304, -131], "900 K": [-750, -552, -355, -168]}, "c": {"300 K": [-557, -360, -174, -12], "600 K": [-633, -435, -239, -54], "900 K": [-679, -481, -283, -95]}}, "conductivity_over_relaxation_time_1e18_per_ohm_m_s": {"300 K": [0.02, 0.2, 1.9, 16], "600 K": [0.017, 0.17, 1.7, 14], "900 K": [0.014, 0.14, 1.4, 12]}, "conductivity_over_relaxation_time_by_axis_1e18_per_ohm_m_s": {"a": {"300 K": [0.026, 0.26, 2.6, 22], "600 K": [0.023, 0.23, 2.3, 20], "900 K": [0.02, 0.2, 1.9, 18]}, "c": {"300 K": [0.0081, 0.08, 0.73, 3.2], "600 K": [0.0049, 0.048, 0.45, 2.4], "900 K": [0.003, 0.03, 0.29, 1.8]}}, "fermi_level_above_the_conduction_band_bottom_eV": {"300 K": [-0.1, -0.04, 0.03, 0.15], "600 K": [-0.28, -0.16, -0.03, 0.13], "900 K": [-0.48, -0.3, -0.12, 0.09]}, "conductivity_mass_in_electron_masses": {"300 K": [1.4, 1.4, 1.4, 1.8], "600 K": [1.7, 1.7, 1.7, 2.0], "900 K": [2.0, 2.0, 2.0, 2.3]}, "seebeck_mass_in_electron_masses": {"300 K": [2.0, 2.0, 2.2, 2.5], "600 K": [2.3, 2.3, 2.3, 2.4], "900 K": [2.3, 2.3, 2.3, 2.3]}, "highest_power_factor_over_relaxation_time_1e10_W_per_m_K2_s": {"300 K": 9.9, "600 K": 24, "900 K": 33}, "doping_at_that_power_factor_per_cm3": {"300 K": 4e+20, "600 K": 7e+20, "900 K": 9e+20}, "seebeck_coefficient_at_that_power_factor_microvolt_per_K": {"300 K": -122, "600 K": -155, "900 K": -173}, "gap_of_these_bands_eV": 3.42}, "structure": {"cell": {"a": 5.627, "c": 7.311}, "sites": [["Ba", "1a", 0, 0, 0], ["Zr", "1b", 0, 0, 0.5], ["V", "2d", "1/3", "2/3", 0.2462], ["O", "2d", "1/3", "2/3", 0.0217], ["O", "6i", 0.1648, 0.8352, 0.3196]], "relaxed_in": "r²SCAN", "starting_structure": "a calculated one, made by putting other elements into a structure from the Materials Project or the Crystallography Open Database and relaxing it with the learned potential PET-OMat"}, "ground_state": {"method": "r²SCAN", "program": "dft", "energy_above_hull_meV_per_atom": 0, "magnetic_order": "none"}, "notes_on_the_results": {"notes": ["The bands have a gap of 3.42 eV, against a gap of 3.44 eV without spin–orbit coupling.", "Within 0.3 eV of their bottom, the conduction bands have minima at Γ (one valley) and at Γ (one valley, 0.04 eV higher)."]}, "run_times": {"this_property": ["r²SCAN+SOC single point with band energies, 2 runs (12 atoms, 4×4×4 k-mesh): 11 s (bands at 31 k-points) and 11 s (bands at 49 k-points) on 16 vCPUs (AMD EPYC).", "BoltzTraP2, band interpolation and Boltzmann transport (12 atoms, 13 bands, 60 irreducible k-points): 5 s on 4 vCPUs (AMD EPYC).", "BoltzTraP2, band interpolation and search for valleys (12 atoms, 13 bands, 60 irreducible k-points): 3 s on 4 vCPUs (AMD EPYC).", "Together these used 6.4 vCPU-minutes."]}}